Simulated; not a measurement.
{"formula": "AgSnTeO6", "space_group": "C2/c", "property": "band gap", "method": {"name": "HSE06, without phonons or spin–orbit coupling, but for the values that name the coupling", "program": "dft", "known_error": "We have no test on such magnets, and in our tests on 44 magnetic insulators of 3d metals HSE06 missed the measured gap by 0.7 eV on average."}, "notes": ["HSE06's band edges were sought on its k-mesh, at points where the ground state's bands lie at or near their edges, and where its own levels pointed to a narrower gap. So a place that symmetry doesn't fix is usually taken from those bands, and is only rough.", "That is with the moments along c, and is only an estimate, since a magnet's band edges may be other states in the two methods.", "Coordinates of k are in the reciprocal axes of the conventional cell.", "The remaining notes are on the crystal's structure and ground state.", "r²SCAN can choose the wrong magnetic order, or give one to a crystal that really has none."], "caution": "The crystal's structure or ground state is in some doubt; see the notes after the results.", "values": {"band_gap_eV": 1.89, "gap_type": "indirect", "valence_top_at": "near k = (0.66, 0, −0.31)", "conduction_bottom_at": "near k = (0.28, 0.42, −0.33)", "least_direct_gap_eV": 1.98, "band_gap_with_spin_orbit_eV": 1.88, "sizes_of_the_largest_moments_within_atomic_spheres_μB": {"Ag": 0.55}}, "structure": {"cell": {"a": 5.2, "b": 9.409, "c": 9.543, "beta": 91.58}, "sites": [["Ag", "4a", 0, 0, 0], ["Sn", "4e", 0, 0.3049, 0.25], ["Te", "4e", 0, 0.6352, 0.25], ["O", "8f", 0.1466, 0.4796, 0.36], ["O", "8f", 0.1772, 0.2248, 0.8605], ["O", "8f", 0.1978, 0.149, 0.3668]], "relaxed_in": "r²SCAN", "starting_structure": "a calculated one from the Alexandria database"}, "ground_state": {"method": "r²SCAN", "program": "dft", "energy_above_hull_meV_per_atom": 40, "band_gap_eV": 0.61, "band_gap_with_spin_orbit_eV": 0.6, "magnetic_order": "antiferromagnetic"}, "notes_on_the_results": {"notes": ["The gap with spin–orbit coupling is HSE06's, less the 0.01 eV that the coupling takes from the gap in r²SCAN on this structure.", "The remaining notes are on the crystal's structure and ground state.", "The crystal's relaxation began in space group P-31c with 18 atoms in the primitive cell, and didn't keep that symmetry.", "Against the structure on which the magnetic orders were first compared, the lowest one's relaxation strains the crystal by up to 2.6% and shifts atoms by up to 0.35 Å."]}, "run_times": {"this_property": ["HSE06 single point with band energies (18 atoms, 32 k-points, bands at 7 k-points, spin-polarised): 2.2 min on 16 vCPUs (AMD EPYC)."]}}